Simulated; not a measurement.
{"title": "Ge₂H₆(g) → GeH₃* + GeH₃*, at neighbouring atoms of two dimers in one row (bare Si and bare Ge) on otherwise H-covered Si(001)-2×1", "sort": "dissociative adsorption", "process": "epitaxy on Si from the vapour, or its doping, pretreatment or contamination", "equation": "Ge₂H₆(g) → GeH₃* + GeH₃*", "surface": "H-covered Si(001)-2×1: rows of dimers, eight to a cell. Each dangling bond bears H, except at the reacting site. The site is neighbouring atoms of two dimers in one row (Si and Ge), which are bare. What it costs to uncover a site isn't counted. In the equation, * marks a group on the surface.", "molecules": ["digermane"], "series": [{"series": "dissociative adsorption, as the reaction changes (crystal: Si; face: (001)-2×1; cover of the other sites: H; at neighbouring atoms of two dimers in one row (bare Si and bare Ge))", "what_changes": "the reaction", "here": "Ge₂H₆(g) → GeH₃* + GeH₃*"}, {"series": "dissociative adsorption, as the site changes (reaction: Ge₂H₆(g) → GeH₃* + GeH₃*; crystal: Si; face: (001)-2×1; cover of the other sites: H; site's atoms: Si and Ge)", "what_changes": "the site", "here": "at neighbouring atoms of two dimers in one row (bare Si and bare Ge)"}, {"series": "dissociative adsorption, as the site's atoms change (reaction: Ge₂H₆(g) → GeH₃* + GeH₃*; crystal: Si; face: (001)-2×1; cover of the other sites: H; site: neighbouring atoms of two dimers in one row)", "what_changes": "the site's atoms", "here": "at neighbouring atoms of two dimers in one row (bare Si and bare Ge)"}], "method": {"slab": "The slab has 7 atomic layers, and was built at the bulk's r²SCAN+rVV10 lattice constants. Its lowest two layers are held, as is the underside's ending of H. The top's reconstruction and cover were chosen, and weren't tested against others. For this record DFT relaxed all but the 64 held atoms of the slab's 158 (GeSi₁₁₁H₄₆), in a periodic cell of 15.37 by 15.37 Å at 90° (2.36 nm²) that is 30 Å high.", "dft": "Plane-wave PAW DFT in our DFT code, with a cutoff of 510 eV (around which the plane waves fade out), the single k-point (0.25, 0.25), Gaussian smearing of 0.02 eV and a dipole correction. Each gas is one molecule in a box, at the same cutoff. Structures were converged on r²SCAN+rVV10's own forces, to 0.03 eV/Å unless a doubt says otherwise, by our optimiser, in which a learned potential only chooses the next point. Each energy is then a single point with a search for lower electronic states, magnetic ones included. The values in HSE06-D3(BJ), rev-vdW-DF2 and RPBE are such single points on r²SCAN+rVV10's structures, and not those methods' own minima or saddles. RPBE has no dispersion term, so can put a state that dispersion binds, as it does a large adsorbed molecule, far too high.", "search": "Paths were searched with the potential PET-MAD (PET-MAD-S 1.6, learned from r²SCAN without spin), with D3(BJ) added. From 2 choices of reacting atoms it relaxed 315 poses with the bonds half made, tried to climb from 50 of them to saddles, and drove the bonds from 30 other starts, and found 4 paths, repeats included. The choices were of these sorts: GeH₃ goes to the Si atom and GeH₃ to the Ge atom; GeH₃ goes to the Ge atom and GeH₃ to the Si atom. DFT puts this surface lowest with opposed spins on its two bare atoms, but the potential knows no spin and searched on the closed shell's structure, so a radical's route could have been missed. 4 of the lowest paths were then tried in DFT. The record gives one that runs downhill from the gas if there is one, and otherwise the lowest, preferring those without side reactions. Each saddle has a negative curvature in DFT, and was followed down on both sides. A lower path, or another reaction altogether, may exist. Any barrier between the gas and the path's start wasn't searched for in DFT.", "zero_point_terms": "They are harmonic, from the vibrations of 17 atoms at and around the reacting bonds, with all the others held. Each is for r²SCAN+rVV10's own states, and needn't suit a method whose value is between others."}, "known_errors": ["This sort of step missed our check against measurements. Against 3 measured activation energies of hydrides' and HCl's sticking on Si(001) and Ge(001), with zero-point terms added and the lowest of our mechanisms for each, r²SCAN+rVV10 was off by 0.33 eV on average (98% of their mean size), and too low in each. On the same structures the error was 0.26 eV (77%) in HSE06-D3(BJ), 0.21 eV (62%) in rev-vdW-DF2, 0.19 eV (57%) in RPBE. An apparent activation energy of sticking is only a rough measure of the saddle's energy from the gas.", "In 94 random steps of this kind, a second search with two to four times the tries found a path more than 0.1 eV lower, or one with no barrier, in 6, where barriers averaged 1.0 eV. Six slower ones hadn't ended, and neither search can find a mechanism that wasn't among its routes.", "On our structures, mostly of non-metals, VASP's single points repeated 133 of r²SCAN+rVV10's barriers to 0.008 eV on average (1% of their mean size), and 159 reaction energies to 0.012 eV (1%). A finer k-mesh moved such values by under 0.01 eV on average (under 1%), and by 0.17 eV at most.", "Energies are electronic ones, extrapolated to no smearing, with no zero-point, thermal or entropy terms and no spin–orbit coupling. They hold for this slab and coverage, and the slab's size wasn't varied for this case."], "reacting_bonds": {"site_and_mechanism": "GeH₃ goes to the Ge atom and GeH₃ to the Si atom", "bonds_to_form": ["Ge159–Ge15", "Ge160–Si11"], "bonds_to_break": ["Ge159–Ge160"]}, "outcome": "Two saddles were found on the path.", "values": [{"quantity": "barrier", "definition": "The energy of saddle 2 less that of intermediate 1. It's the path's largest rise from a minimum to a later saddle.", "eV": {"r²SCAN+rVV10": 0.57, "HSE06-D3(BJ)": 0.59, "rev-vdW-DF2": 0.58, "RPBE": 0.82}, "agreement": "The slab's 3 methods with dispersion span 0.02 eV, or 4% of r²SCAN+rVV10's value.", "zero_point_term_to_add_eV": {"r²SCAN+rVV10": -0.01}}, {"quantity": "saddle's energy from the gas", "definition": "The energy of saddle 2 less that of the reactants apart. It's negative where the saddle lies below the gas's level.", "eV": {"r²SCAN+rVV10": 0.02, "HSE06-D3(BJ)": -0.13, "rev-vdW-DF2": -0.14, "RPBE": 0.71}, "agreement": "The slab's 3 methods with dispersion lie on both sides of zero, and span 0.16 eV.", "zero_point_term_to_add_eV": {"r²SCAN+rVV10": 0.0}}, {"quantity": "reverse barrier", "definition": "The energy of saddle 2 less that of the path's end. It's the largest such rise on the way back from the path's end.", "eV": {"r²SCAN+rVV10": 2.6, "HSE06-D3(BJ)": 2.7, "rev-vdW-DF2": 2.37, "RPBE": 2.56}, "agreement": "The slab's 3 methods with dispersion span 0.33 eV, or 13% of r²SCAN+rVV10's value.", "zero_point_term_to_add_eV": {"r²SCAN+rVV10": -0.04}}, {"quantity": "adsorption energy", "definition": "The energy of intermediate 1 less that of the reactants apart. It's negative where the gas binds, before it reacts. Only places near the reacting sites were searched.", "eV": {"r²SCAN+rVV10": -0.55, "HSE06-D3(BJ)": -0.72, "rev-vdW-DF2": -0.72, "RPBE": -0.11}, "agreement": "The slab's 3 methods with dispersion agree on the sign, and span 0.17 eV, or 31% of r²SCAN+rVV10's value. RPBE, without dispersion, has the same sign as r²SCAN+rVV10.", "zero_point_term_to_add_eV": {"r²SCAN+rVV10": 0.01}}, {"quantity": "reaction energy", "definition": "The energy of the path's end less that of the reactants apart. It's negative where the step releases energy. The product is the minimum in which this path ends, and may not be the lowest.", "eV": {"r²SCAN+rVV10": -2.57, "HSE06-D3(BJ)": -2.83, "rev-vdW-DF2": -2.51, "RPBE": -1.85}, "agreement": "The slab's 3 methods with dispersion agree on the sign, and span 0.32 eV, or 12% of r²SCAN+rVV10's value. RPBE, without dispersion, has the same sign as r²SCAN+rVV10.", "zero_point_term_to_add_eV": {"r²SCAN+rVV10": 0.04}}], "rate_constants": {"about": "log₁₀ of rates in s⁻¹ over one saddle at one site, by harmonic transition-state theory. Each takes its method's energies, and r²SCAN+rVV10's quantum vibrations of the atoms that the zero-point terms cover, with those under 50 cm⁻¹ raised to that. The spread is that of the methods with dispersion. It isn't the whole error, since tunnelling, other paths, anharmonic motion and the other atoms' entropy are left out. None is given where a barrier is too low for the theory, or from a molecule that the method binds by under 3kT. They haven't been checked against measurements, and aren't rates of growth or etching.", "tables": [{"of": "From the gas over saddle 2. It's for a free site and an ideal gas at 1 Torr, and holds while adsorbed molecules mostly desorb again. None is given where they would mostly fill the site.", "rates": [{"celsius": 400, "log10_per_second": {"r²SCAN+rVV10": 0.7, "HSE06-D3(BJ)": 1.8, "rev-vdW-DF2": 2.0, "RPBE": -4.5}, "spread_in_decades": 1.3}, {"celsius": 600, "log10_per_second": {"r²SCAN+rVV10": 0.9, "HSE06-D3(BJ)": 1.8, "rev-vdW-DF2": 1.9, "RPBE": -3.1}, "spread_in_decades": 1.0}, {"celsius": 800, "log10_per_second": {"r²SCAN+rVV10": 1.1, "HSE06-D3(BJ)": 1.8, "rev-vdW-DF2": 1.9, "RPBE": -2.1}, "spread_in_decades": 0.8}, {"celsius": 1000, "log10_per_second": {"r²SCAN+rVV10": 1.2, "HSE06-D3(BJ)": 1.9, "rev-vdW-DF2": 1.9, "RPBE": -1.5}, "spread_in_decades": 0.7}]}, {"of": "From intermediate 1 over saddle 2. The molecule can desorb instead, so this doesn't rank gases by how readily they react.", "rates": [{"celsius": 400, "log10_per_second": {"r²SCAN+rVV10": 8.0, "HSE06-D3(BJ)": 7.9, "rev-vdW-DF2": 8.0, "RPBE": null}, "spread_in_decades": 0.1}, {"celsius": 600, "log10_per_second": {"r²SCAN+rVV10": 9.0, "HSE06-D3(BJ)": 8.9, "rev-vdW-DF2": 9.0, "RPBE": null}, "spread_in_decades": 0.1}, {"celsius": 800, "log10_per_second": {"r²SCAN+rVV10": 9.6, "HSE06-D3(BJ)": 9.5, "rev-vdW-DF2": 9.6, "RPBE": null}, "spread_in_decades": 0.1}, {"celsius": 1000, "log10_per_second": {"r²SCAN+rVV10": 10.0, "HSE06-D3(BJ)": 9.9, "rev-vdW-DF2": 10.0, "RPBE": null}, "spread_in_decades": 0.1}]}, {"of": "Backwards from the path's end over saddle 2.", "rates": [{"celsius": 400, "log10_per_second": {"r²SCAN+rVV10": -6.8, "HSE06-D3(BJ)": -7.6, "rev-vdW-DF2": -5.1, "RPBE": -6.6}, "spread_in_decades": 2.5}, {"celsius": 600, "log10_per_second": {"r²SCAN+rVV10": -2.4, "HSE06-D3(BJ)": -3.0, "rev-vdW-DF2": -1.1, "RPBE": -2.2}, "spread_in_decades": 1.9}, {"celsius": 800, "log10_per_second": {"r²SCAN+rVV10": 0.3, "HSE06-D3(BJ)": -0.1, "rev-vdW-DF2": 1.4, "RPBE": 0.5}, "spread_in_decades": 1.5}, {"celsius": 1000, "log10_per_second": {"r²SCAN+rVV10": 2.2, "HSE06-D3(BJ)": 1.8, "rev-vdW-DF2": 3.2, "RPBE": 2.4}, "spread_in_decades": 1.4}]}]}, "notes": ["Where two minima follow each other on the path, the saddle between them wasn't located. They can differ in conformation or in bonding.", "HSE06-D3(BJ)'s values are less sure, since the program warned of saddle 1 (dispersion reference change)."], "states": {"about": "All of these are r²SCAN+rVV10's, unless a key names another method. An atom's number is its place in the cell, and a bonded neighbour is any atom within about 1.3 times the sum of the covalent radii, which at a saddle can be a mere contact. Energies count from the surface before the step, with any arriving gas far away. An imaginary wavenumber is from DFT's curvature along a direction that the optimiser's model gave, so its size is a lower limit. Stiff vibrations are the harmonic ones above 1300 cm⁻¹, of the atoms around the reacting bonds alone. Bader's charges are left out where their basins were doubtful, and on a slab with covalent bonds between like atoms, where their signs can mislead. Löwdin's are on another scale, and are too positive by the electrons that their orbitals miss, as their mean shows. Atoms' moments are Hirshfeld's. A slab's gap and edges are those of the whole thin slab at its k-points, surface states and underside included, so they aren't the material's own. Those points omit Γ, so they can overstate even the slab's gap, and serve only to compare states. Where a molecule has no bound empty level, its LUMO is a state of its box. The dipole is the whole cell's, and is positive where its positive end is on top.", "in_order": [{"state": "the surface before the step", "is": "a minimum", "stiff_vibrations_per_cm": [2157, 2160], "bonded_neighbours_Å": {"Si11": "Si27 2.33, Si23 2.33, Si12 2.40", "Ge15": "Si31 2.39, Si27 2.39, Si16 2.46"}, "loewdin_charges_e": {"Si11": 0.03, "Ge15": -0.05, "mean of all atoms": 0.04}, "moments_muB": {"cell": 0.0, "Si11": 0.56, "Ge15": -0.52}, "gap_eV": {"r²SCAN+rVV10": 1.06, "HSE06-D3(BJ)": 1.41}, "band_edges_from_the_vacuum_eV": {"r²SCAN+rVV10": {"highest_filled": -5.13, "lowest_empty": -4.07}, "HSE06-D3(BJ)": {"highest_filled": -5.3, "lowest_empty": -3.88}}, "dipole_e_Å": 0.19}, {"state": "the arriving gas", "is": "a molecule of Ge₂H₆", "lengths_Å": {"Ge159–Ge160": 2.4}, "stiff_vibrations_per_cm": [2136, 2141, 2145, 2146, 2155, 2156], "bonded_neighbours_Å": {"Ge159": "H166 1.52, H165 1.52, H164 1.52, Ge160 2.40", "Ge160": "H162 1.52, H163 1.52, H161 1.52, Ge159 2.40"}, "loewdin_charges_e": {"Ge159": 0.28, "Ge160": 0.28, "mean of all atoms": 0.04}, "homo_lumo_gap_eV": {"r²SCAN+rVV10": 6.99, "HSE06-D3(BJ)": 7.16}}, {"state": "the path's start", "is": "a minimum", "energy_eV": -0.49, "lengths_Å": {"Ge159–Ge15": 6.41, "Ge160–Si11": 3.2, "Ge159–Ge160": 2.4}, "other_bonds_since_the_reactants": "Si11–H161 formed"}, {"state": "intermediate 1", "is": "a minimum", "energy_eV": -0.55, "lengths_Å": {"Ge159–Ge15": 3.78, "Ge160–Si11": 3.18, "Ge159–Ge160": 2.41}, "stiff_vibrations_per_cm": [1714, 2122, 2125, 2127, 2150, 2168, 2175, 2189], "bonded_neighbours_Å": {"Si11": "H161 1.73, Si27 2.32, Si23 2.33, Si12 2.40", "Ge15": "Si27 2.45, Si31 2.46, Si16 2.51", "Ge159": "H166 1.52, H165 1.52, H164 1.53, Ge160 2.41", "Ge160": "H162 1.52, H163 1.53, H161 1.63, Ge159 2.41"}, "loewdin_charges_e": {"Si11": 0.23, "Ge15": -0.29, "Ge159": 0.31, "Ge160": 0.4, "mean of all atoms": 0.04}, "gap_eV": {"r²SCAN+rVV10": 1.15, "HSE06-D3(BJ)": 1.54}, "dipole_e_Å": 0.66, "other_bonds_since_the_reactants": "Si11–H161 formed"}, {"state": "saddle 1", "is": "a saddle", "energy_eV": -0.31, "lengths_Å": {"Ge159–Ge15": 3.86, "Ge160–Si11": 3.55, "Ge159–Ge160": 2.4}, "angles_deg": {"Ge160–Ge159–Ge15": 81, "Ge159–Ge160–Si11": 85}, "imaginary_wavenumber_per_cm": 72, "stiff_vibrations_per_cm": [2029, 2123, 2127, 2139, 2142, 2150, 2159, 2168], "bonded_neighbours_Å": {"Si11": "Si27 2.29, Si23 2.32, Si12 2.39", "Ge15": "Si27 2.44, Si31 2.45, Si16 2.51", "Ge159": "H166 1.52, H165 1.52, H164 1.53, Ge160 2.40", "Ge160": "H162 1.52, H163 1.53, H161 1.54, Ge159 2.40"}, "loewdin_charges_e": {"Si11": 0.21, "Ge15": -0.21, "Ge159": 0.28, "Ge160": 0.26, "mean of all atoms": 0.04}, "gap_eV": {"r²SCAN+rVV10": 0.89, "HSE06-D3(BJ)": 1.2}, "dipole_e_Å": 0.26}, {"state": "intermediate 2", "is": "a minimum", "energy_eV": -0.32, "lengths_Å": {"Ge159–Ge15": 3.84, "Ge160–Si11": 3.65, "Ge159–Ge160": 2.4}}, {"state": "intermediate 3", "is": "a minimum", "energy_eV": -0.39, "lengths_Å": {"Ge159–Ge15": 3.86, "Ge160–Si11": 3.7, "Ge159–Ge160": 2.4}}, {"state": "saddle 2", "is": "a saddle", "energy_eV": 0.02, "lengths_Å": {"Ge159–Ge15": 3.1, "Ge160–Si11": 2.71, "Ge159–Ge160": 2.57}, "angles_deg": {"Ge160–Ge159–Ge15": 83, "Ge159–Ge160–Si11": 82}, "imaginary_wavenumber_per_cm": 117, "stiff_vibrations_per_cm": [1978, 2036, 2043, 2089, 2113, 2147, 2153, 2167], "bonded_neighbours_Å": {"Si11": "Si27 2.32, Si23 2.35, Si12 2.41, Ge160 2.71", "Ge15": "Si27 2.39, Si31 2.45, Si16 2.48", "Ge159": "H165 1.52, H166 1.52, H164 1.54, Ge160 2.57", "Ge160": "H162 1.53, H161 1.54, H163 1.55, Ge159 2.57, Si11 2.71"}, "loewdin_charges_e": {"Si11": 0.09, "Ge15": -0.13, "Ge159": 0.29, "Ge160": 0.22, "mean of all atoms": 0.04}, "gap_eV": {"r²SCAN+rVV10": 1.15, "HSE06-D3(BJ)": 1.43}, "dipole_e_Å": 0.23}, {"state": "intermediate 4", "is": "a minimum", "energy_eV": -2.55, "lengths_Å": {"Ge159–Ge15": 2.42, "Ge160–Si11": 2.38, "Ge159–Ge160": 4.35}, "stiff_vibrations_per_cm": [2114, 2116, 2130, 2132, 2135, 2152, 2156, 2156], "bonded_neighbours_Å": {"Si11": "Si27 2.36, Si23 2.36, Si12 2.41, Ge160 2.38", "Ge15": "Si31 2.40, Si27 2.40, Si16 2.45, Ge159 2.42", "Ge159": "H164 1.52, H165 1.53, H166 1.53, Ge15 2.42", "Ge160": "H163 1.53, H161 1.53, H162 1.53, Si11 2.38"}, "loewdin_charges_e": {"Si11": 0.04, "Ge15": -0.07, "Ge159": 0.28, "Ge160": 0.24, "mean of all atoms": 0.04}, "gap_eV": {"r²SCAN+rVV10": 1.98, "HSE06-D3(BJ)": 2.43}, "dipole_e_Å": 0.22}, {"state": "the path's end", "is": "a minimum", "energy_eV": -2.57, "lengths_Å": {"Ge159–Ge15": 2.42, "Ge160–Si11": 2.38, "Ge159–Ge160": 4.12}, "stiff_vibrations_per_cm": [2114, 2121, 2126, 2135, 2138, 2145, 2153, 2156], "bonded_neighbours_Å": {"Si11": "Si27 2.35, Si23 2.35, Si12 2.41, Ge160 2.38", "Ge15": "Si31 2.40, Si27 2.40, Si16 2.45, Ge159 2.42", "Ge159": "H164 1.52, H166 1.53, H165 1.53, Ge15 2.42", "Ge160": "H163 1.53, H161 1.53, H162 1.53, Si11 2.38"}, "loewdin_charges_e": {"Si11": 0.03, "Ge15": -0.07, "Ge159": 0.28, "Ge160": 0.24, "mean of all atoms": 0.04}, "gap_eV": {"r²SCAN+rVV10": 1.98, "HSE06-D3(BJ)": 2.44}, "dipole_e_Å": 0.22}]}, "structures": {"about": "Positions in Å of the reacting groups and the atoms that hold them, with the vacuum along +z. The slab is periodic in its plane, so two bonded atoms may be printed a cell apart. The minima and saddles are r²SCAN+rVV10's.", "the path's start": "Si11 8.47 7.75 14.63; Si12 10.85 7.71 14.94; Ge15 8.26 11.54 15.41; Si16 10.75 11.54 15.03; Si23 7.77 5.72 13.72; Si27 7.77 9.79 13.77; Si31 7.81 13.37 13.82; Ge159 8.87 6.12 18.76; Ge160 7.13 7.16 17.48; H161 7.91 7.92 16.28; H162 6.38 8.31 18.14; H163 6.17 6.23 16.74; H164 9.78 5.35 17.82; H165 9.64 7.21 19.48; H166 8.23 5.18 19.77", "saddle 1": "Si11 8.51 7.76 14.54; Si12 10.87 7.69 14.94; Ge15 8.28 11.60 15.38; Si16 10.77 11.56 15.03; Si23 7.77 5.73 13.70; Si27 7.74 9.80 13.84; Si31 7.81 13.41 13.80; Ge159 8.60 9.20 18.38; Ge160 6.55 8.36 17.44; H161 6.86 7.17 16.52; H162 5.81 9.40 16.61; H163 5.63 7.84 18.54; H164 9.22 8.10 19.24; H165 9.59 9.58 17.29; H166 8.32 10.42 19.25", "saddle 2": "Si11 8.43 7.76 14.85; Si12 10.83 7.69 14.98; Ge15 8.38 11.43 15.14; Si16 10.85 11.55 14.98; Si23 7.77 5.76 13.79; Si27 7.82 9.64 13.66; Si31 7.79 13.42 13.84; Ge159 8.78 9.74 17.70; Ge160 6.70 8.50 16.81; H161 6.43 7.01 17.06; H162 5.80 9.09 15.72; H163 6.14 9.13 18.12; H164 8.84 8.57 18.70; H165 10.15 9.76 17.03; H166 8.48 10.98 18.54", "the path's end": "Si11 8.38 7.67 15.00; Si12 10.80 7.68 15.00; Ge15 8.40 11.53 15.03; Si16 10.84 11.53 14.99; Si23 7.80 5.76 13.75; Si27 7.79 9.59 13.77; Si31 7.80 13.47 13.76; Ge159 7.59 11.69 17.31; Ge160 7.35 7.57 17.15; H161 6.77 6.18 17.37; H162 6.20 8.58 17.21; H163 8.32 7.88 18.28; H164 8.17 10.57 18.17; H165 8.04 13.03 17.89; H166 6.07 11.61 17.34"}, "run_times": ["relaxations with the learned potential PET-MAD and D3(BJ) (158 atoms): 27 s on 8 vCPUs (Intel Xeon).", "r²SCAN+rVV10 relaxation in our DFT code, with the learned potential PET-MAD choosing the steps, 11 runs (158 to 166 atoms): 55 to 486 s each on 16 vCPUs (AMD EPYC, Intel Xeon).", "r²SCAN+rVV10 single point in our DFT code, with a search for lower electronic states, 18 runs (158 to 166 atoms): 135 to 654 s each on 16 vCPUs (AMD EPYC, AMD EPYC 9R45, Intel Xeon).", "search for the step's paths with the learned potential PET-MAD and D3(BJ), 2 runs (166 atoms): 7,775 to 10,222 s each on 16 vCPUs (AMD EPYC).", "search for the lowest product with the learned potential PET-MAD and D3(BJ) (166 atoms): 433 s on 16 vCPUs (AMD EPYC).", "r²SCAN+rVV10 relaxation of a molecule in our DFT code, with the learned potential PET-MAD choosing the steps (8 atoms): 21 s on 8 vCPUs (AMD EPYC).", "r²SCAN+rVV10 single point of a molecule in our DFT code, with a search for lower electronic states (8 atoms): 20 s on 8 vCPUs (AMD EPYC).", "rev-vdW-DF2 single point of a molecule in our DFT code, with a search for lower electronic states (8 atoms): 14 s on 8 vCPUs (AMD EPYC).", "RPBE single point of a molecule in our DFT code, with a search for lower electronic states (8 atoms): 6 s on 8 vCPUs (AMD EPYC).", "HSE06-D3(BJ) single point of a molecule in our DFT code, with a search for lower electronic states (8 atoms): 18 s on 8 vCPUs (AMD EPYC).", "rev-vdW-DF2 single point in our DFT code, with a search for lower electronic states, 3 runs (158 to 166 atoms): 179 to 407 s each on 16 vCPUs (AMD EPYC, Intel Xeon).", "RPBE single point in our DFT code, with a search for lower electronic states, 3 runs (158 to 166 atoms): 121 to 283 s each on 16 vCPUs (AMD EPYC, AMD EPYC 9755, Intel Xeon).", "HSE06-D3(BJ) single point in our DFT code, with a search for lower electronic states, 3 runs (158 to 166 atoms): 894 to 982 s each on 16 vCPUs (Intel Xeon).", "r²SCAN+rVV10 force constants by finite differences in our DFT code, 8 runs (158 to 166 atoms): 1,346 to 3,497 s each on 16 vCPUs (AMD EPYC, Intel Xeon).", "r²SCAN+rVV10 force constants by finite differences in our DFT code (8 atoms): 106 s on 8 vCPUs (AMD EPYC).", "r²SCAN+rVV10 search for saddles and their ends in our DFT code, with the learned potential PET-MAD choosing the steps (166 atoms): 26,641 s on 16 vCPUs (Intel Xeon).", "rev-vdW-DF2 single points on 5 structures in our DFT code, with a search for lower electronic states (166 atoms): 1,217 s on 16 vCPUs (Intel Xeon).", "RPBE single points on 5 structures in our DFT code, with a search for lower electronic states (166 atoms): 325 s on 16 vCPUs (AMD EPYC).", "HSE06-D3(BJ) single points on 5 structures in our DFT code, with a search for lower electronic states (166 atoms): 7,181 s on 16 vCPUs (Intel Xeon)."]}